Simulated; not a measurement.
{"formula": "TmH3", "space_group": "P-3c1", "property": "phonon spectrum", "method": {"name": "harmonic phonons by finite displacements in r²SCAN", "program": "Our DFT code for the forces and phonopy 4.13 for the interpolation, with our own scripts for the force constants and sums", "known_error": "In our tests of r²SCAN, 11 of 136 crystals with a measured structure had an imaginary mode, and in 7 crystals whose lowest mode was at 20i to 73i cm⁻¹, VASP's lay within 9 cm⁻¹ of it."}, "notes": ["The force constants are from frozen waves at 4 distinct wavevectors, on a superlattice that is at least 12 Å across.", "The electrons are smeared by 0.15 eV, which weakens any anomaly that comes from the Fermi surface.", "The zone's boundary is listed only where a wave doubles the cell.", "In a metal an imaginary mode can depend on the functional: in our test on a compound without moments, one of about 70i cm⁻¹ in r²SCAN was a real 75 in PBEsol.", "The k-points can move a metal's low modes far: in our tests a denser mesh raised one by half in one metal, and made a large imaginary one real in another.", "The dispersion's lines are in the reciprocal axes of the conventional cell, and run from Γ up to the wave that doubles the primitive cell. A point with * is interpolated, which is least sure for the lowest branches, and can make a real mode imaginary.", "A negative frequency is an imaginary one.", "Our tests of these vibrations against measurement had no crystal with a partly filled 4f shell in the core.", "The remaining notes are on the crystal's structure and ground state.", "Tm is calculated as trivalent, with its 4f electrons held in the core, so their moment and levels are left out. Its PAW file is pslibrary's, regenerated with an added f projector that was set by agreement with VASP.", "Tm's empty 4f level may really lie below the conduction band, and narrow the gap."], "caution": "Some of these results are doubtful; see the notes after them.", "structure": {"cell": {"a": 6.173, "c": 6.453}, "sites": [["Tm", "6f", 0.3376, 0, 0.25], ["H", "2a", 0, 0, 0.25], ["H", "4d", "1/3", "2/3", 0.1878], ["H", "12g", 0.0326, 0.3532, 0.9097]], "relaxed_in": "r²SCAN", "starting_structure": "a calculated one from the Materials Project"}, "values": {"has_imaginary_modes": true, "most_imaginary_frequency_cm-1": -279, "most_imaginary_at": "Γ", "highest_frequency_cm-1": 1478, "optical_frequencies_at_gamma_cm-1": [-279, -150, 62, 78, 78, 115, 115, 117, 117, 141, 143, 144, 144, 149, 149, 214, 215, 302, 605, 631, 633, 642, 642, 671, 722, 722, 741, 741, 765, 804, 804, 830, 841, 921, 925, 925, 937, 937, 976, 976, 1049, 1049, 1072, 1078, 1083, 1083, 1093, 1093, 1134, 1134, 1165, 1311, 1311, 1316, 1316, 1354, 1358, 1367, 1367, 1376, 1376, 1389, 1389, 1395, 1395, 1443, 1443, 1445, 1445], "frequencies_at_zone_boundary_cm-1": {"A": [-156, -156, 55, 55, 55, 55, 105, 105, 105, 105, 105, 105, 136, 136, 155, 155, 155, 155, 215, 215, 533, 533, 679, 679, 679, 679, 695, 695, 754, 754, 776, 776, 776, 776, 793, 793, 958, 958, 958, 958, 1016, 1016, 1016, 1016, 1062, 1062, 1090, 1090, 1191, 1191, 1191, 1191, 1253, 1253, 1253, 1253, 1253, 1253, 1322, 1322, 1371, 1371, 1371, 1371, 1394, 1394, 1394, 1394, 1441, 1441, 1441, 1441], "M": [68, 75, 78, 86, 90, 99, 99, 103, 103, 131, 132, 133, 134, 137, 138, 139, 163, 176, 356, 389, 498, 538, 627, 634, 639, 663, 699, 745, 754, 762, 778, 780, 790, 829, 837, 873, 897, 934, 949, 984, 998, 1022, 1034, 1037, 1057, 1070, 1070, 1082, 1091, 1097, 1108, 1154, 1165, 1172, 1294, 1307, 1311, 1332, 1346, 1347, 1363, 1366, 1379, 1379, 1380, 1386, 1429, 1440, 1449, 1454, 1458, 1473], "L": [85, 85, 92, 92, 99, 99, 102, 102, 104, 104, 114, 114, 143, 143, 143, 143, 173, 173, 404, 404, 552, 552, 579, 579, 693, 693, 711, 711, 725, 725, 803, 803, 835, 835, 842, 842, 988, 988, 1004, 1004, 1017, 1017, 1019, 1019, 1048, 1048, 1061, 1061, 1207, 1207, 1212, 1212, 1223, 1223, 1259, 1259, 1266, 1266, 1268, 1268, 1365, 1365, 1378, 1378, 1384, 1384, 1434, 1434, 1450, 1450, 1457, 1457]}, "dispersion_cm-1": {"(ζ, 0, 0)": {"ζ = 0": [-279, -150, 0, 0, 0, 62, 78, 78, 115, 115, 117, 117, 141, 143, 144, 144, 149, 149, 214, 215, 302, 605, 631, 633, 642, 642, 671, 722, 722, 741, 741, 765, 804, 804, 830, 841, 921, 925, 925, 937, 937, 976, 976, 1049, 1049, 1072, 1078, 1083, 1083, 1093, 1093, 1134, 1134, 1165, 1311, 1311, 1316, 1316, 1354, 1358, 1367, 1367, 1376, 1376, 1389, 1389, 1395, 1395, 1443, 1443, 1445, 1445], "ζ = 1/4*": [23, 36, 51, 56, 76, 89, 89, 99, 104, 105, 117, 129, 130, 135, 145, 151, 156, 162, 269, 305, 348, 608, 609, 636, 649, 672, 679, 720, 732, 758, 762, 783, 811, 825, 829, 836, 904, 932, 944, 958, 979, 990, 1001, 1050, 1055, 1063, 1074, 1077, 1090, 1091, 1099, 1143, 1148, 1167, 1296, 1305, 1326, 1333, 1333, 1352, 1366, 1368, 1371, 1374, 1391, 1392, 1411, 1412, 1443, 1443, 1458, 1471], "ζ = 1/2": [68, 75, 78, 86, 90, 99, 99, 103, 103, 131, 132, 133, 134, 137, 138, 139, 163, 176, 356, 389, 498, 538, 627, 634, 639, 663, 699, 745, 754, 762, 778, 780, 790, 829, 837, 873, 897, 934, 949, 984, 998, 1022, 1034, 1037, 1057, 1070, 1070, 1082, 1091, 1097, 1108, 1154, 1165, 1172, 1294, 1307, 1311, 1332, 1346, 1347, 1363, 1366, 1379, 1379, 1380, 1386, 1429, 1440, 1449, 1454, 1458, 1473]}, "(ζ, ζ, 0)": {"ζ = 0": [-279, -150, 0, 0, 0, 62, 78, 78, 115, 115, 117, 117, 141, 143, 144, 144, 149, 149, 214, 215, 302, 605, 631, 633, 642, 642, 671, 722, 722, 741, 741, 765, 804, 804, 830, 841, 921, 925, 925, 937, 937, 976, 976, 1049, 1049, 1072, 1078, 1083, 1083, 1093, 1093, 1134, 1134, 1165, 1311, 1311, 1316, 1316, 1354, 1358, 1367, 1367, 1376, 1376, 1389, 1389, 1395, 1395, 1443, 1443, 1445, 1445], "ζ = 1/3*": [78, 78, 80, 86, 92, 92, 96, 98, 98, 133, 133, 135, 141, 141, 141, 157, 157, 159, 374, 445, 510, 510, 642, 642, 664, 664, 677, 738, 746, 746, 768, 768, 828, 829, 879, 879, 893, 943, 943, 1004, 1004, 1007, 1025, 1025, 1053, 1073, 1081, 1081, 1089, 1098, 1098, 1153, 1176, 1176, 1300, 1300, 1309, 1340, 1347, 1347, 1363, 1374, 1374, 1379, 1387, 1387, 1426, 1448, 1449, 1449, 1468, 1468], "ζ = 1/2": [68, 75, 78, 86, 90, 99, 99, 103, 103, 131, 132, 133, 134, 137, 138, 139, 163, 176, 356, 389, 498, 538, 627, 634, 639, 663, 699, 745, 754, 762, 778, 780, 790, 829, 837, 873, 897, 934, 949, 984, 998, 1022, 1034, 1037, 1057, 1070, 1070, 1082, 1091, 1097, 1108, 1154, 1165, 1172, 1294, 1307, 1311, 1332, 1346, 1347, 1363, 1366, 1379, 1379, 1380, 1386, 1429, 1440, 1449, 1454, 1458, 1473]}, "(0, 0, ζ)": {"ζ = 0": [-279, -150, 0, 0, 0, 62, 78, 78, 115, 115, 117, 117, 141, 143, 144, 144, 149, 149, 214, 215, 302, 605, 631, 633, 642, 642, 671, 722, 722, 741, 741, 765, 804, 804, 830, 841, 921, 925, 925, 937, 937, 976, 976, 1049, 1049, 1072, 1078, 1083, 1083, 1093, 1093, 1134, 1134, 1165, 1311, 1311, 1316, 1316, 1354, 1358, 1367, 1367, 1376, 1376, 1389, 1389, 1395, 1395, 1443, 1443, 1445, 1445], "ζ = 1/4*": [-210, -150, 30, 30, 64, 72, 72, 103, 110, 110, 111, 111, 136, 141, 150, 150, 153, 153, 214, 216, 405, 580, 652, 655, 655, 675, 698, 704, 704, 756, 756, 761, 795, 795, 796, 852, 939, 939, 962, 962, 978, 978, 1007, 1039, 1039, 1074, 1077, 1097, 1122, 1122, 1134, 1156, 1156, 1194, 1289, 1289, 1297, 1297, 1344, 1367, 1368, 1368, 1374, 1374, 1391, 1391, 1395, 1395, 1442, 1442, 1443, 1443], "ζ = 1/2": [-156, -156, 55, 55, 55, 55, 105, 105, 105, 105, 105, 105, 136, 136, 155, 155, 155, 155, 215, 215, 533, 533, 679, 679, 679, 679, 695, 695, 754, 754, 776, 776, 776, 776, 793, 793, 958, 958, 958, 958, 1016, 1016, 1016, 1016, 1062, 1062, 1090, 1090, 1191, 1191, 1191, 1191, 1253, 1253, 1253, 1253, 1253, 1253, 1322, 1322, 1371, 1371, 1371, 1371, 1394, 1394, 1394, 1394, 1441, 1441, 1441, 1441]}}, "density_of_states": {"bin_width_cm-1": 100, "percent_of_modes": [9, 15, 1, 2, 1, 2, 6, 7, 6, 6, 11, 6, 6, 13, 8], "percent_imaginary": 0.5}, "mean_frequency_cm-1": null, "zero_point_energy_meV_per_atom": null, "vibrational_entropy_J_per_K_mol_atoms": null, "isochoric_heat_capacity_J_per_K_mol_atoms": null}, "ground_state": {"method": "r²SCAN", "program": "our DFT code", "energy_above_hull_meV_per_atom": 0, "magnetic_order_without_4f_moments": "none"}, "notes_on_the_results": {"notes": ["The imaginary modes weren't calculated again with more k-points, although too few can make one where the bands are steep.", "There are imaginary modes at 2 of the 4 wavevectors that were calculated. The lowest calculated mode is 279i cm⁻¹ at Γ. It has 79% of its kinetic energy on H and 21% on Tm, and moves the atoms mostly perpendicular to c. H moves furthest. So the crystal, as calculated, would distort at 0 K, unless zero-point motion prevents it. Heat can make such a structure stable, which harmonic phonons can't show.", "The sums over the modes don't count as values, since they need every mode to be real. With every imaginary mode, which is 0.5% of all, taken as a real one of the same size, the sums over the zone give a mean frequency of 806 cm⁻¹, a zero-point energy of 149.8 meV per atom, and at 298 K an entropy of 12.0 and a heat capacity of 10.3 J/(K·mol of atoms). The lowest gap in the spectrum runs from 176 to 214 cm⁻¹.", "It's calculated as a metal, without LO–TO splitting, so if the real crystal has a gap, the top of each band of modes may be too low.", "The remaining notes are on the crystal's structure and ground state.", "The ground state's bands, in r²SCAN, touch or overlap only slightly, and that functional can close a real gap."]}, "run_times": {"this_property": ["Our DFT code, r²SCAN single point (24 atoms, 6×6×6 k-mesh): 19 s on 4 vCPUs (AMD EPYC).", "Our DFT code, r²SCAN single point, 57 runs: from 15 s (24 atoms, 6×6×6 k-mesh) to 48 s (48 atoms, 108 k-points) on 16 vCPUs (AMD EPYC), summing to 28 min.", "phonopy, phonon spectrum and thermal properties from given force constants (24 atoms): 3 s on 4 vCPUs (Intel Xeon).", "phonopy, phonon density of states from given force constants (24 atoms): 2 s on 4 vCPUs (Intel Xeon).", "phonopy, phonon dispersion from given force constants (24 atoms): 1 s on 4 vCPUs (Intel Xeon).", "Together these used 7.5 vCPU-hours."]}}